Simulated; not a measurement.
{"formula": "La3Pt2Ag2Ge4", "space_group": "Immm", "property": "optical response and colour of a metal", "method": {"name": "r²SCAN", "program": "dft", "known_error": "In our tests on 21 metals, its reflectance near 633 nm missed the measured one by 4 percentage points in the median, but by 19 to 28 in copper, TiN and AuAl₂, and in an earlier test by 38 in VN."}, "notes": ["The spectrum is that of independent particles, without local fields or spin–orbit coupling. The free electrons' damping isn't calculated, but taken as 0.1 eV. The transitions between bands are smeared by 0.1 eV, and their lifetimes, which would smooth peaks and dips, are left out.", "A reflectance is a flat surface's at normal incidence, and the colour is that of its mirror reflection in daylight. They and ε are means over polarisations. The film is free-standing and has that mean ε, and the sunlight is AM1.5G. The sphere is far smaller than the wavelength, and a value for a range is a mean over photon energy.", "r²SCAN misplaces the f levels of La, so the transitions from or to them are unreliable.", "The lowest plasmon is taken as the first energy at which ε₁ rises through zero with an ε₂ under 2, or under 5 if that zero is sharp. The strongest peak of energy loss can lie far higher. Over 8 eV ε₁ often grazes zero, so the plasmon can be many eV wide, and another zero could have counted. Its energy hasn't been tested against measurement."], "values": {"unscreened_plasma_energy_of_free_electrons_eV": 3.66, "least_unscreened_plasma_energy_over_polarisations_eV": 3.01, "polarisation_of_plasmon_and_onset": "along c", "lowest_plasmon_eV": 13.68, "interband_onset_eV": null, "reflectance_percent": {"450 nm": 43, "550 nm": 41, "633 nm": 44, "650 nm": 44}, "permittivity_at_633_nm": {"ε1": 2.2, "ε2": 13}, "interband_ε2": {"0.5 eV": 43, "0.75 eV": 32, "1 eV": 19, "1.25 eV": 20, "1.5 eV": 16, "2 eV": 12, "3 eV": 10, "5 eV": 8.9}, "colour_CIELAB": {"L*": 71, "a*": 3, "b*": -1, "C*": 3}, "sunlight_absorbed_by_an_opaque_piece_percent": 49, "daylight_through_a_10_nm_film_percent": 36, "width_of_hyperbolic_range_eV": 0.0, "absorption_of_a_small_sphere_in_water_um2_per_um3": {"400 to 700 nm": 17, "700 to 1350 nm": 7.7}, "mean_interband_ε2_from_800_to_2500_nm": 25}, "structure": {"cell": {"a": 4.318, "b": 4.356, "c": 25.87}, "sites": [["La", "2a", 0, 0, 0], ["La", "4j", 0.5, 0, 0.3554], ["Pt", "4j", 0.5, 0, 0.0935], ["Ag", "4i", 0, 0, 0.2497], ["Ge", "4i", 0, 0, 0.4512], ["Ge", "4j", 0.5, 0, 0.1888]], "relaxed_in": "r²SCAN", "starting_structure": "a guess, made by putting other elements into another crystal's structure, and relaxing or resizing it with learned potentials"}, "ground_state": {"method": "r²SCAN", "program": "dft", "energy_above_hull_meV_per_atom": 15, "magnetic_order": "none"}, "notes_on_the_results": {"notes": ["The free electrons' plasma energy is 3.66 eV (3.0 along a, 3.9 along b and 4.0 along c). The plasmon is given for light polarised along c, where the crystal conducts best. That polarisation's ε₁ first rises through zero at 2.00 eV, but with an ε₂ of 12 that is too damped to count as a plasmon. The lowest zero that is sharp, or has little loss, is the plasmon at 13.68 eV.", "For light polarised along c, the ε₂ of the transitions between bands is already over 1 at 0.3 eV, the lowest energy that is looked at, so no onset is given. A clear window, in which it stays under 1 just above the plasmon, is looked for only where the plasmon lies under 5 eV.", "At 633 nm, by axis, ε is 4.4 + 13i along a, 2.7 + 12i along b and −0.52 + 12i along c. Depending on the polarisation, it reflects 42% along a, 42% along b and 47% along c, a contrast of 5 points.", "The absorption of a small sphere of it in water has no strong, clear peak between 0.5 and 5 eV, but rises to 50 μm² per μm³ by 5 eV. The sphere's plasmon needs ε₁ near −3.5 and a small ε₂.", "From 0.88 eV to 2.00 eV, ε₁ is negative for one polarisation and positive for another, and that is the widest of several such stretches. But to count as hyperbolic it has to be larger in size than ε₂ in both, and no such range is 0.05 eV wide. Within that stretch it comes nearest at 1.10 eV, where ε is 7.3 + 14i along a, −5.6 + 22i along b and −11 + 20i along c."]}, "run_times": {"this_property": ["r²SCAN single point with independent-particle optics (11 atoms, 240 k-points, 199 bands, k·p interpolation between the k-points): 4.8 min on 4 vCPUs (AMD EPYC)."]}}